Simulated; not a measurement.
{"step": "CH4* → CH3* + H*", "covered_by": "CH3*, 14 in the cell, or 10.2 a nm²", "face": "γ-TiAl(110)", "about": "Part of a network of reactions for the thermal atomic layer deposition of TiAl on itself. The slab was cut from the crystal at rev-vdW-DF2's lattice (a = 2.808, c = 4.064 Å), and is 8.4 Å thick, with its lowest 57% of atoms held and Al outermost. Its indices are those of the usual four-atom cell, whose a is √2 times that one. In rev-vdW-DF2 it had the lowest surface energy, by only 1 to 3%, of 8 endings of 5 low-index faces that aren't polar, each in its smallest cell, at chemical potentials midway between those of the film's equilibria with its two neighbouring solids. In rev-vdW-DF2's tests of this slab with Cl, CO and an adatom, a finer k-mesh than the energies' moved an energy of adsorption by up to 0.02 eV (1.3%), a wider cell (where the site was the same) by 0.02 eV (1.4%), and more held layers by 0.09 eV (6.0%), where the percentages are of those energies' mean size. The film is taken to be this form of the crystal, though it may grow in another, or be amorphous. The clean slab has no moment in rev-vdW-DF2, but r²SCAN+rVV10 has a magnetic state that is 5 meV an atom lower, which isn't used.", "method": "Plane-wave PAW DFT in our DFT code. rev-vdW-DF2 made the structures and vibrations, from starts that learned potentials proposed, and r²SCAN+rVV10, optB88-vdW and RPBE are single points on those structures. optB88-vdW is close kin to rev-vdW-DF2, so their agreement shows little. RPBE has no dispersion, so it binds large fragments too weakly, to the slab and to each other. A star marks what is adsorbed. Energies are electronic, with no zero-point energy unless they say so. PET-MAD ran with D3 dispersion. The slab is Al48Ti36, with its lowest 48 atoms held, in a cell of 1.37 nm² by 27.5 Å, with a dipole correction. Its k-mesh is 2×2 shifted for structures and 3×3 for energies, which are extrapolated from a Gaussian smearing of 0.2 eV. Each energy had a search for lower electronic states. rev-vdW-DF2's also tested for a magnet, and the other methods have spin only where it found one. In a bond or a structure the slab's atoms are marked (s) and the layer's (l), and z is from the slab's highest atom under the layer alone. Atoms count as bonded within 1.22 times the sum of their covalent radii plus 0.1 Å, and hollows of different stacking aren't told apart. Wavenumbers are with the slab held still, so by the reduced mass the stretch of a bond to one of its atoms is too low, by up to about half where that atom is much the lighter. The layer is held still too, so the stretch of a heavy atom's bond to one of its light atoms can be several times too low. The layer's copies are spectators, and whatever the equation names is added to them. Every structure has that same count, which stay whole on the slab but are arranged anew, and its energy is taken against the layer alone, as its own search arranged it, which needn't be the lowest way. What is added can squeeze the spectators into the rest of a small cell, which can cost more than on a wide face at this coverage. Only a metal atom that is added, bare or in a complex, may bond to spectators, and not if one of its ligands is their like. Any other bond to one counts as another species, and so as another step. Whether such a layer would form, or last at a process's temperature, isn't tested here. Each reactant and product is at its lowest found, in a cell of its own with the whole layer.", "the_layer_alone_in_rev-vdW-DF2": {"copies_by_their_bonds": {"C to 1 Al": 10, "C to 1 Al and 2 Ti; H to 1 Ti (×2)": 4}, "it_rebuilds_the_face": "It moves atoms of the slab by up to about 1.7 Å."}, "search": "The learned potential PET-MAD began 18 scans and 40 guesses with the bonds half made, tried tops in 112 further arrangements of the spectators, and refined the lowest. DFT tried 2 of its lowest paths, and a lower one may exist. Moves between sites, of the spectators too, are taken to be faster than the step.", "known_errors": ["Against 15 barriers of small molecules on Ru, Rh, Ir and NiAl, derived from measurements (three are those of functionals that match molecular beams, one of them RPBE), the mean absolute error was 0.41 eV (46% of the mean size) in rev-vdW-DF2, 0.50 (55%) in r²SCAN+rVV10, 0.35 (39%) in optB88-vdW and 0.16 (18%) in RPBE. On average rev-vdW-DF2 put the 7 from the gas 0.56 eV (77%) too low, the 5 splittings on the surface 0.29 eV (31%) too low and the 3 recombinations 0.28 eV (22%) too high. In rev-vdW-DF2, 29 differences between them of over 0.2 eV (0.87 on average) were 58% off, and 86% had the right sign. So rev-vdW-DF2 missed our pass mark (0.2 eV and 25%, with differences under 50% off and 85% right in sign). RPBE met it. Trends between faces are barely tested. No measured case had a halogen, a precursor or a large ligand, or was on Mo or a silicide.", "That check is of clean faces. Among spectators only two values were checked, water's binding among O on Ru and CO's barrier to burning among O on Rh (with 0.44 of a layer, against the measured 0.5), and the mean absolute error was 0.18 eV (20% of the mean size) in rev-vdW-DF2, 0.33 (37%) in r²SCAN+rVV10, 0.18 (21%) in optB88-vdW and 0.27 (30%) in RPBE. These are too few for a pass.", "A lower arrangement may exist. A fragment that is no step's reactant has seldom had such a start.", "Of 161 random states and tops on covered faces, a search twice as long from another seed found one lower by over 0.1 eV for 29 (18%), by 1.12 eV at most, and only a higher one for 25. It found one for 1 of the 2 that had none.", "In 14 random cases with no spin in the narrower cells, VASP's r²SCAN+rVV10 gave the saddles' heights over their two ends within 0.008 eV of this program's on average (1.0% of their mean size), and 0.04 eV at worst."], "outcome": "The top is a saddle that was converged on DFT's forces, with a negative curvature along its mode. DFT relaxations from its two sides gave the structures before and after it. Those could stop at 0.05 eV/Å, so either may be a shelf and no true minimum.", "top_above_the_reactants_eV": {"covered": {"rev-vdW-DF2": 2.24, "r²SCAN+rVV10": 2.19, "optB88-vdW": 2.34, "RPBE": 3.0, "range": "0.81 eV, 33% of their mean size (0.15 eV without RPBE)"}, "clean": {"rev-vdW-DF2": 1.5, "r²SCAN+rVV10": 1.52, "optB88-vdW": 1.56, "RPBE": 1.77}}, "top_above_the_free_molecule_eV": {"covered": {"rev-vdW-DF2": 2.12, "r²SCAN+rVV10": 2.08, "optB88-vdW": 2.17, "RPBE": 3.04, "range": "0.96 eV, 41% of their mean size (0.09 eV without RPBE)", "signs": "agree"}, "clean": {"rev-vdW-DF2": 1.39, "r²SCAN+rVV10": 1.41, "optB88-vdW": 1.42, "RPBE": 1.81}}, "top_above_the_products_eV": {"covered": {"rev-vdW-DF2": 1.82, "r²SCAN+rVV10": 1.86, "optB88-vdW": 1.94, "RPBE": 1.87, "range": "0.12 eV, 6% of their mean size (0.12 eV without RPBE)"}, "clean": {"rev-vdW-DF2": 1.36, "r²SCAN+rVV10": 1.39, "optB88-vdW": 1.44, "RPBE": 1.41}}, "reaction_energy_eV": {"covered": {"r²SCAN+rVV10": 0.33, "optB88-vdW": 0.39, "RPBE": 1.12, "signs": "agree"}, "clean": {"rev-vdW-DF2": 0.13, "r²SCAN+rVV10": 0.13, "optB88-vdW": 0.12, "RPBE": 0.36}}, "rise_of_the_top_from_the_clean_face_eV": {"rev-vdW-DF2": 0.74, "r²SCAN+rVV10": 0.67, "optB88-vdW": 0.75, "RPBE": 1.24, "range": "0.57 eV, 67% of their mean size (0.08 eV without RPBE)", "signs": "agree"}, "rates": {"about": "By transition-state theory, at kT/h over the highest in free energy of the top and the two sides, with no tunnelling, diffusion or count of equivalent paths. Where two fragments meet, a constant is per site, and is to be multiplied by both coverages. The adsorbate's atoms vibrate harmonically on a rigid slab, with imaginary modes and those under 50 cm⁻¹ raised to that, which understates the entropy of what is loosely bound. They leave out the layer's own vibrations and the entropy of its arrangements.", "°C": [200, 300, 400], "forward": {"rev-vdW-DF2_zero_point_change_to_the_top_eV": -0.1, "rev-vdW-DF2_prefactor_over_the_top_at_300_°C_per_s": "3.1e+09", "log10_rate_constant_per_s": {"rev-vdW-DF2": [-13.2, -9.3, -6.6], "r²SCAN+rVV10": [-12.7, -8.9, -6.2], "optB88-vdW": [-14.2, -10.1, -7.3], "RPBE": [-21.3, -16.0, -12.2], "range": [8.6, 7.1, 6.0], "range_without_RPBE": [1.5, 1.2, 1.1]}}, "backward": {"rev-vdW-DF2_zero_point_change_to_the_top_eV": -0.06, "rev-vdW-DF2_prefactor_over_the_top_at_300_°C_per_s": "1.2e+13", "log10_rate_constant_per_s": {"rev-vdW-DF2": [-5.7, -2.4, 0.0], "r²SCAN+rVV10": [-6.1, -2.7, -0.3], "optB88-vdW": [-7.0, -3.4, -0.9], "RPBE": [-6.3, -2.8, -0.4], "range": [1.3, 1.0, 0.9], "range_without_RPBE": [1.3, 1.0, 0.9]}}, "from_the_gas": {"about": "Of an ideal gas that is trapped at every collision, and then either leaves or takes this step, on 15 sites a nm². It assumes a free way to where the path begins, which may be a ready hole in the layer, so the real chance may be orders of magnitude lower.", "collisions_per_site_and_s_at_10_Pa": [20000.0, 18000.0, 17000.0], "log10_chance_per_collision_if_the_way_in_is_free": {"rev-vdW-DF2": [-24.7, -20.9, -18.1], "r²SCAN+rVV10": [-24.3, -20.5, -17.8], "optB88-vdW": [-25.2, -21.3, -18.4], "RPBE": [-34.5, -28.9, -25.0], "range": [10.2, 8.4, 7.2], "range_without_RPBE": [0.9, 0.8, 0.6]}}}, "in_rev-vdW-DF2": {"apart": {"CH4*": "it lies clear of the slab", "CH3*": "C to 1 Al", "H*": "H to 1 Al and 2 Ti"}, "along_the_path": {"before": {"eV_against_the_top_on_the_structures_mesh": -2.24, "parting_C1–H4_Å": 1.1, "bonded": "it lies clear of the slab"}, "top": {"eV_against_the_top_on_the_structures_mesh": 0.0, "parting_C1–H4_Å": 1.52, "bonded": "C to 1 Al; H to 1 Al"}, "after": {"eV_against_the_top_on_the_structures_mesh": -1.76, "parting_C1–H4_Å": 2.78, "bonded": "C to 1 Al; H to 1 Al and 2 Ti"}}, "at_the_top": {"bonds_to_the_slab_Å": {"C1–Al(s)": [2.2], "H4–Al(s)": [1.74]}, "own_bonds_Å": {"C1–H2": 1.1, "C1–H3": 1.09, "C1–H5": 1.09}, "bader_charge_e": -0.69, "bader_charges_e": {"C1": -0.45, "H2": 0.02, "H3": 0.02, "H4": -0.3, "H5": 0.02}, "work_function_eV": {"the_layer_alone": 4.54, "with_it": 4.49}, "wavenumbers_cm-1": "1466i 251 253 345 359 542 654 890 1132 1377 1390 1454 2939 3045 3101", "to_the_nearest_spectators_Å": ["H2–H(l) 1.93", "H2–H(l) 1.99", "H5–H(l) 2.00"], "structure_Å": "C1 0.00 0.00 1.17; H2 1.02 0.10 1.58; H3 -0.42 -0.92 1.58; H4 -0.70 -0.03 -0.18; H5 -0.55 0.87 1.54; Al(s) 0.92 -0.01 -0.83; H(l) 2.74 0.04 0.68; H(l) 1.96 -1.66 1.65; H(l) -2.51 0.52 1.71"}}, "notes_on_the_results": {"doubts": ["CH4*, with the layer, moves an atom of the slab by about 1.85 Å, so it doesn't simply lie on the face as that was cut.", "CH3*, with the layer, moves an atom of the slab by about 1.75 Å, so it doesn't simply lie on the face as that was cut.", "H*, with the layer, moves an atom of the slab by about 1.85 Å, so it doesn't simply lie on the face as that was cut.", "The top, with the layer, moves an atom of the slab by about 1.89 Å, so it doesn't simply lie on the face as that was cut.", "The top is taken against the reactant's rearranged layer too."]}, "run_times": ["a search for a fragment's layers with the learned potential PET-MAD (172 atoms): 9,040 s on 16 vCPUs (AMD EPYC).", "anneals by molecular dynamics, and relaxations with a learned potential, and not DFT (140 atoms): 114 s on one shared H100.", "relaxations with a learned potential, and not DFT (140 atoms): 2 s on one shared H100.", "rev-vdW-DF2 relaxation of a slab in our DFT code, 5 runs (140 atoms): 107 to 224 s each on 16 vCPUs (AMD EPYC, Intel Xeon).", "rev-vdW-DF2 single point on a slab in our DFT code, with a search for lower electronic states, 6 runs (140 to 145 atoms): 30 to 984 s each on 16 vCPUs (AMD EPYC, Intel Xeon).", "a search for a fragment's poses with the learned potential PET-MAD (89 atoms): 77 s on 16 vCPUs (AMD EPYC).", "a search for a step's saddles with the learned potential PET-MAD, 2 runs (89 to 145 atoms): 1,681 to 3,769 s each on 16 vCPUs (AMD EPYC).", "a search for a fragment's poses among spectators with the learned potential PET-MAD (145 atoms): 1,056 s on 16 vCPUs (AMD EPYC).", "rev-vdW-DF2 search for a saddle and its ends in our DFT code, with the learned potential PET-MAD choosing the steps (145 atoms): 1,253 s on 16 vCPUs (AMD EPYC).", "r²SCAN+rVV10 single point on a slab in our DFT code, with a search for lower electronic states, 3 runs (140 to 145 atoms): 170 to 384 s each on 16 vCPUs (AMD EPYC, Intel Xeon).", "optB88-vdW single point on a slab in our DFT code, with a search for lower electronic states, 3 runs (140 to 145 atoms): 65 to 170 s each on 16 vCPUs (AMD EPYC, Intel Xeon).", "RPBE single point on a slab in our DFT code, with a search for lower electronic states, 3 runs (140 to 145 atoms): 42 to 108 s each on 16 vCPUs (AMD EPYC, Intel Xeon).", "rev-vdW-DF2 force constants of an adsorbate by finite differences in our DFT code (145 atoms): 750 s on 16 vCPUs (AMD EPYC)."]}